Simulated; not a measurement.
{"fragment": "MoO2Br2", "formula": "MoO2Br2", "covered_by": "Al*, 6 in the cell, or 5.4 a nm²", "face": "Mo(321)", "about": "Part of a network of reactions for the thermal atomic layer deposition of Mo on itself. The slab was cut from the crystal at rev-vdW-DF2's lattice (a = 3.149 Å), and is 8.2 Å thick, with its lowest 45% of atoms held. It has narrow (110) terraces, between close-packed steps. In rev-vdW-DF2's tests of this slab with Cl, CO and an adatom, a finer k-mesh than the energies' moved an energy of adsorption by up to 0.02 eV (0.9%), a wider cell (where the site was the same) by 0.010 eV (0.5%), and more held layers by 0.007 eV (0.4%), where the percentages are of those energies' mean size.", "method": "Plane-wave PAW DFT in our DFT code. rev-vdW-DF2 made the structures and vibrations, from starts that learned potentials proposed, and r²SCAN+rVV10, optB88-vdW and RPBE are single points on those structures. optB88-vdW is close kin to rev-vdW-DF2, so their agreement shows little. RPBE has no dispersion, so it binds large fragments too weakly, to the slab and to each other. A star marks what is adsorbed. Energies are electronic, with no zero-point energy unless they say so. PET-MAD ran with D3 dispersion. The slab is Mo66, with its lowest 30 atoms held, in a cell of 1.11 nm² by 25 Å, with a dipole correction. Its k-mesh is 2×2 shifted for structures and 3×3 for energies, which are extrapolated from a Gaussian smearing of 0.2 eV. Each energy had a search for lower electronic states. rev-vdW-DF2's also tested for a magnet, and the other methods have spin only where it found one. In a bond or a structure the slab's atoms are marked (s) and the layer's (l), and z is from the slab's highest atom under the layer alone. Atoms count as bonded within 1.22 times the sum of their covalent radii plus 0.1 Å, and hollows of different stacking aren't told apart. Wavenumbers are with the slab held still, so by the reduced mass the stretch of a bond to one of its atoms is too low, by up to about half where that atom is much the lighter. The layer is held still too, so the stretch of a heavy atom's bond to one of its light atoms can be several times too low. The layer serves as the surface. Its atoms stay near their places in the lowest arrangement found in which all touch the slab, and none of the slab's moves by over about 1.8 Å. Each energy is taken against that layer alone. Whatever the equation names is added to the whole layer. Whether such a layer would form, or last at a process's temperature, isn't tested here.", "the_layer_alone_in_rev-vdW-DF2": {"copies_by_their_bonds": {"Al to 6 Mo": 6}, "contacts_of_bonding_length_between_copies": {"Al–Al": 6}}, "known_errors": ["Against 9 binding energies of H, O and small molecules on Ru, Rh and Ir, derived from measurements, the mean absolute error was 0.33 eV (29% of the mean size) in rev-vdW-DF2, 0.49 (43%) in r²SCAN+rVV10, 0.33 (29%) in optB88-vdW and 0.29 (25%) in RPBE. In rev-vdW-DF2, all of them were too strong. RPBE's error is mostly that of NH₃ and two alkanes, which it binds too weakly or not at all. In rev-vdW-DF2, 7 differences between them of over 0.2 eV (0.61 on average) were 25% off, and 100% had the right sign. So rev-vdW-DF2 missed our pass mark (0.2 eV and 25%, with differences under 50% off and 85% right in sign). Trends between faces are barely tested. No measured case had a halogen, a precursor or a large ligand, or was on Mo or a compound.", "In all 26 whole reactions that were checked against tabulated enthalpies (of metal halides, carbonyls and RuO₄), all four methods put the way from the gaseous precursor to the film too far uphill, by a mean 1.6 to 1.9 eV a molecule (47% to 57% of the mean size). Their spread doesn't show this error, and how it's shared among the steps is unknown.", "That check is of clean faces. Among spectators only two values were checked, water's binding among O on Ru and CO's barrier to burning among O on Rh (with 0.44 of a layer, against the measured 0.5), and the mean absolute error was 0.18 eV (20% of the mean size) in rev-vdW-DF2, 0.33 (37%) in r²SCAN+rVV10, 0.18 (21%) in optB88-vdW and 0.27 (30%) in RPBE. These are too few for a pass.", "A lower arrangement may exist. A fragment that is no step's reactant has seldom had such a start.", "Of 161 random states and tops on covered faces, a search twice as long from another seed found one lower by over 0.1 eV for 29 (18%), by 1.12 eV at most, and only a higher one for 25. It found one for 1 of the 2 that had none.", "In 14 random cases with no spin in the narrower cells, VASP's r²SCAN+rVV10 gave the saddles' heights over their two ends within 0.008 eV of this program's on average (1.0% of their mean size), and 0.04 eV at worst."], "search": "The learned potential PET-MAD relaxed 112 starts, and then 96 changes to the lowest. The starts brought the free molecule down onto the layer, and as that could bond its centre to the surface, 72 more were docked. Another learned potential relaxed the lowest again, with more starts. DFT relaxed 3 of the proposed structures.", "reaction": "MoO2Br2(g) → MoO2Br2*", "its_energy_eV": {"covered": {"rev-vdW-DF2": -5.46, "r²SCAN+rVV10": -5.85, "optB88-vdW": -5.54, "RPBE": -3.28, "range": "2.57 eV, 51% of their mean size (0.39 eV without RPBE)", "signs": "agree"}, "clean": {"rev-vdW-DF2": -6.47, "r²SCAN+rVV10": -7.16, "optB88-vdW": -6.38, "RPBE": -4.41}}, "rise_from_the_clean_face_eV": {"rev-vdW-DF2": 1.0, "r²SCAN+rVV10": 1.3, "optB88-vdW": 0.84, "RPBE": 1.13, "range": "0.46 eV, 43% of their mean size (0.46 eV without RPBE)", "signs": "agree"}, "in_rev-vdW-DF2": {"bonded": "Mo to 2 Al and 4 Mo; Br to 2 Mo; Br to 1 Mo; O to 2 Al; O to 2 Al and 1 Mo", "bonded_on_the_clean_face": "Mo to 6 Mo; Br to 3 Mo; Br to 1 Mo; O to 2 Mo (×2)", "bonds_to_the_slab_Å": {"Mo1–Mo(s)": [2.59, 2.77, 2.92, 3.18], "Mo1–Al(l)": [2.77, 3.28], "Br2–Mo(s)": [2.65, 2.84], "Br3–Mo(s)": [2.66], "O4–Al(l)": [1.83, 1.85], "O5–Al(l)": [1.85, 1.91], "O5–Mo(s)": [2.4]}, "own_bonds_Å": {"Mo1–Br2": 2.65, "Mo1–Br3": 2.58, "Mo1–O4": 2.08, "Mo1–O5": 2.1}, "bader_charge_e": -3.16, "bader_charges_e": {"Mo1": 0.93, "Br2": -0.5, "Br3": -0.5, "O4": -1.55, "O5": -1.54}, "work_function_eV": {"the_layer_alone": 4.58, "with_it": 4.55}, "wavenumbers_cm-1": "52 69 91 98 124 138 156 177 212 258 362 435 441 469 542", "structure_Å": "Mo1 0.00 0.00 1.62; Br2 2.53 -0.12 2.40; Br3 -0.61 2.26 2.69; O4 -1.91 -0.70 2.08; O5 0.26 -2.08 1.50; Mo(s) -0.96 0.46 -0.74; Mo(s) 0.97 -1.47 -0.71; Mo(s) 0.04 2.83 0.17; Mo(s) 2.05 1.08 0.09; Al(l) -1.54 -2.25 1.14; Al(l) -3.21 -0.08 0.96; Mo(s) 4.01 -0.86 0.09; Al(l) 0.80 -3.81 0.93"}, "doubts": ["Some of these results are doubtful; see the notes after them."], "notes_on_the_results": {"doubts": ["On PET-MAD 44 of 112 starts of MoO2Br2* broke up, so it may split as it lands. Its state is only the lowest that stayed whole.", "In rev-vdW-DF2 1 of 5 starts of MoO2Br2* on the clean face didn't stay as they were. The lowest of those became MoO2Br* + Br*, 0.12 eV below the given state, which may be short-lived.", "On PET-MAD 83 of 112 starts of MoO2Br2* on the clean face broke up, so it may split as it lands. Its state is only the lowest that stayed whole."]}, "run_times": ["a search for a fragment's layers with the learned potential PET-MAD (90 atoms): 1,869 s on 16 vCPUs (AMD EPYC).", "anneals by molecular dynamics, and relaxations with a learned potential, and not DFT (72 atoms): 137 s on one shared H100.", "relaxations with a learned potential, and not DFT, 2 runs (72 to 77 atoms): 1 to 24 s each on one shared H100.", "rev-vdW-DF2 relaxation of a slab in our DFT code, 6 runs (72 to 77 atoms): 57 to 409 s each on 16 vCPUs (AMD EPYC, Intel Xeon).", "rev-vdW-DF2 single point on a slab in our DFT code, with a search for lower electronic states, 3 runs (72 to 77 atoms): 49 to 532 s each on 16 vCPUs (AMD EPYC, Intel Xeon).", "a search for a fragment's poses with the learned potential PET-MAD (77 atoms): 806 s on 16 vCPUs (Intel Xeon).", "r²SCAN+rVV10 single point on a slab in our DFT code, with a search for lower electronic states, 2 runs (72 to 77 atoms): 114 to 198 s each on 16 vCPUs (AMD EPYC, Intel Xeon).", "optB88-vdW single point on a slab in our DFT code, with a search for lower electronic states, 2 runs (72 to 77 atoms): 66 to 116 s each on 16 vCPUs (AMD EPYC, Intel Xeon).", "RPBE single point on a slab in our DFT code, with a search for lower electronic states, 2 runs (72 to 77 atoms): 54 to 111 s each on 16 vCPUs (AMD EPYC, Intel Xeon).", "rev-vdW-DF2 force constants of an adsorbate by finite differences in our DFT code (77 atoms): 1,272 s on 16 vCPUs (Intel Xeon)."]}